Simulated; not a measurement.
{"formula": "V12Rh3Pt", "space_group": "Pmmm", "property": "optical response and colour of a metal", "method": {"name": "r²SCAN", "program": "dft", "known_error": "In our tests on 21 metals, its reflectance near 633 nm missed the measured one by 4 percentage points in the median, but by 19 to 28 in copper, TiN and AuAl₂, and in an earlier test by 38 in VN."}, "notes": ["The spectrum is that of independent particles, without local fields or spin–orbit coupling. The free electrons' damping isn't calculated, but taken as 0.1 eV. The transitions between bands are smeared by 0.1 eV, and their lifetimes, which would smooth peaks and dips, are left out.", "A reflectance is a flat surface's at normal incidence, and the colour is that of its mirror reflection in daylight. They and ε are means over polarisations. The film is free-standing and has that mean ε, and the sunlight is AM1.5G. The sphere is far smaller than the wavelength, and a value for a range is a mean over photon energy.", "The lowest plasmon is taken as the first energy at which ε₁ rises through zero with an ε₂ under 2, or under 5 if that zero is sharp. The strongest peak of energy loss can lie far higher. Over 8 eV ε₁ often grazes zero, so the plasmon can be many eV wide, and another zero could have counted. Its energy hasn't been tested against measurement."], "structure": {"cell": {"a": 4.756, "b": 4.756, "c": 9.511}, "sites": [["V", "2m", 0, 0.2501, 0], ["V", "2n", 0, 0.2481, 0.5], ["V", "2s", 0.5, 0, 0.1246], ["V", "2s", 0.5, 0, 0.3738], ["V", "4x", 0.2492, 0.5, 0.2483], ["Rh", "1f", 0.5, 0.5, 0], ["Rh", "2q", 0, 0, 0.2499], ["Pt", "1h", 0.5, 0.5, 0.5]], "relaxed_in": "r²SCAN", "starting_structure": "a guess, made by putting other elements into another crystal's structure, and relaxing or resizing it with learned potentials"}, "values": {"unscreened_plasma_energy_of_free_electrons_eV": 3.42, "least_unscreened_plasma_energy_over_polarisations_eV": 3.33, "polarisation_of_plasmon_and_onset": "none, as they are those of the mean ε", "lowest_plasmon_eV": 10.87, "interband_onset_eV": null, "reflectance_percent": {"450 nm": 62, "550 nm": 67, "633 nm": 71, "650 nm": 70}, "permittivity_at_633_nm": {"ε1": -14, "ε2": 42}, "interband_ε2": {"0.5 eV": 101, "0.75 eV": 86, "1 eV": 52, "1.25 eV": 54, "1.5 eV": 61, "2 eV": 40, "3 eV": 17, "5 eV": 9.3}, "plasmonic_quality_−ε1/ε2_at_633_nm": 0.32, "colour_CIELAB": {"L*": 86, "a*": 0, "b*": 5, "C*": 5}, "sunlight_absorbed_by_an_opaque_piece_percent": 32, "daylight_through_a_10_nm_film_percent": 12, "width_of_hyperbolic_range_eV": 0.0, "absorption_of_a_small_sphere_in_water_um2_per_um3": {"400 to 700 nm": 10, "700 to 1350 nm": 2.5}, "mean_interband_ε2_from_800_to_2500_nm": 68}, "ground_state": {"method": "r²SCAN", "program": "dft", "energy_above_hull_meV_per_atom": 2, "magnetic_order": "none"}, "notes_on_the_results": {"notes": ["The free electrons' plasma energy is 3.42 eV (3.5 along a, 3.4 along b and 3.3 along c). The mean ε₁ first rises through zero at 0.42 eV, but with an ε₂ of 117 that is too damped to count as a plasmon. The lowest zero that is sharp, or has little loss, is the plasmon at 10.87 eV.", "Up to 8 eV, the mean ε₂ of the transitions between bands has a local peak of 23 at 3.6 eV. It is already over 1 at 0.3 eV, the lowest energy that is looked at, so no onset is given. A clear window, in which it stays under 1 just above the plasmon, is looked for only where the plasmon lies under 5 eV.", "The absorption of a small sphere of it in water has no strong, clear peak between 0.5 and 5 eV, but rises to 52 μm² per μm³ by 5 eV. The sphere's plasmon needs ε₁ near −3.5 and a small ε₂."]}, "run_times": {"this_property": ["r²SCAN single point with independent-particle optics (16 atoms, 294 k-points, 147-point k-mesh for the optics, 263 bands, k·p interpolation between the k-points): 3.3 min on 4 vCPUs (Intel Xeon)."]}}